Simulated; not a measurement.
{"formula": "BaTb2S4", "space_group": "Pnma", "property": "point defect", "of": {"defect": "Dy on Tb's site", "site": ["Tb", "4c", 0.0781, 0.25, 0.8979]}, "method": {"name": "r²SCAN+rVV10 supercell at one k-point, searched from several starting structures in PBEsol, corrected for its size, and set against HSE06's band edges, with the 4f electrons of Dy held in the core, as many as Dy³⁺ has", "program": "VASP 6.6.1, with our DFT code for the band edges and the permittivity, and pydefect 0.10.1 for the correction", "known_error": "This sort of defect wasn't checked systematically, but donors' levels deeper than 0.1 eV were 0.4 eV from measured ones on average, and anion vacancies' 0.6 eV; any level at which the 4f shell of Dy gains or loses an electron is missing, and so is any charge that needs one; formation energies were 0.5 eV off for Schottky and Frenkel pairs, nearly all in halides, and a like calculation of neutral oxygen vacancies was 0.8 eV off."}, "notes": ["Charges from +2 to −2 were calculated, in a supercell of 84 atoms whose images lie 12.1 Å apart. There, at one mean-value k-point, away from Γ, VASP relaxed 18 defect structures with PBEsol, and then, with r²SCAN+rVV10, the best at each charge that the defect held. A relaxation stops, often at its first step in the second functional, once it is predicted to gain under 4 meV more in the first or 8 meV in the second, and that gain is counted. One that runs out of steps may have up to 50 meV left. The size correction (after Kumagai and Oba) uses a static permittivity of 13.7 to 15.5 by axis. Of two sites it is on the one that is lowest at a charge of 0, by 0.01 eV in PBEsol. Its other charges were started only there, and on another site its levels may differ.", "The 4f electrons of Dy are held in the core, so any band edge, level or trapping that they would bring is left out.", "An electron that might trap itself beside it wasn't sought. Only the nearest neighbours are listed, so longer bonds may be left out. HSE06 often makes so wide a gap too narrow, by a few tenths of an eV or, in the widest, by over 2 eV, so levels may lie further from one edge or both than is given, and one just inside the true gap may be missed. The edges' error also passes into the formation energies of charged states, and of those with a shallow or localised carrier.", "The remaining notes are on the crystal's structure and ground state.", "Tb is calculated as trivalent, with its 4f electrons held in the core, so their moment and levels are left out. Its PAW file is pslibrary's, regenerated with an added f projector that was set by agreement with VASP.", "The gap in r²SCAN+rVV10 is usually too narrow, but the 4f levels that are left out, above all Pr's and Tb's, can really lie inside a wide gap, and make the real one narrower still."], "structure": {"cell": {"a": 12.22, "b": 4.044, "c": 14.525}, "sites": [["Ba", "4c", 0.2432, 0.25, 0.1614], ["Tb", "4c", 0.0697, 0.25, 0.392], ["Tb", "4c", 0.0781, 0.25, 0.8979], ["S", "4c", 0.0808, 0.25, 0.5781], ["S", "4c", 0.2916, 0.25, 0.8345], ["S", "4c", 0.3737, 0.25, 0.5229], ["S", "4c", 0.4791, 0.25, 0.2827]], "relaxed_in": "r²SCAN+rVV10", "starting_structure": "a calculated one from the Materials Project"}, "values": {"host_band_gap_eV": 2.58, "stable_charges": [0], "transition_levels": [], "formation_energy_with_fermi_level_at_valence_band_top_eV": {"+2": 0.64, "0": 0.01}, "formation_energy_with_fermi_level_in_mid_gap_eV": 0.01, "growth_for_these_energies": {"favours_the_defect": "most", "chemical_potentials_from_elements_at_0_K_eV": {"Dy": -1.43, "Tb": -1.42}, "in_equilibrium_with": ["solid BaDy₂S₄ from the Materials Project"]}}, "ground_state": {"method": "r²SCAN+rVV10", "program": "our DFT code", "energy_above_hull_meV_per_atom": 0, "magnetic_order_without_4f_moments": "none"}, "notes_on_the_results": {"notes": ["Aligned by the mean electrostatic potential, HSE06's valence-band top lies 0.36 eV below r²SCAN+rVV10's, and its conduction-band bottom 0.18 eV above r²SCAN+rVV10's, whose gap is 2.04 eV with the supercell's settings. The 4f electrons of Tb are held in the core, so any band edge, level or trapping that they would bring is left out. Unless it is said below, a deep level stays put while those edges move, so its depth changes by that edge's shift.", "The defect is neutral at every Fermi level, with no level in the gap. No positive state was found to be stable in the gap (though the crossing (+2/0) lies only 0.32 eV inside the valence band).", "At a charge of 0, it has 6 S at 2.70 to 2.77 Å, where Tb had 6 S at 2.72 to 2.78 Å.", "At a charge of +2 it or the atoms near it can rearrange, but the best such structure that was found misses being stable by 0.63 eV where it comes nearest: it has 6 S at 2.61 to 2.74 Å, where Tb had 6 S at 2.72 to 2.78 Å, and lies 0.4 Å off the site, and 2 S atoms have moved 1.0 Å off their sites, and two S have formed a bond of 2.13 Å."]}, "run_times": {"this_property": ["Our DFT code, r²SCAN single point (28 atoms, 12 k-points): 29 s on 4 vCPUs (Intel Xeon).", "Our DFT code, r²SCAN single point (28 atoms, 81 k-points): 12 s on 16 vCPUs (Intel Xeon).", "Our DFT code, r²SCAN single point with band energies (28 atoms, 12 k-points, bands at 45 k-points): 22 s on 16 vCPUs (Intel Xeon).", "Our DFT code, r²SCAN single point with band energies, 2 runs (28 atoms, bands at 4 k-points): 35 s (24 k-points) and 40 s (12 k-points) on 4 vCPUs (Intel Xeon).", "Our DFT code, HSE06 single point (28 atoms, 12 k-points): 2.6 min on 32 vCPUs (Intel Xeon).", "Our DFT code, r²SCAN DFPT Γ-point phonons, permittivity and Born charges with their ground state (28 atoms, 24 k-points, 160-point k-mesh for the field's response in a reduced basis): 34 min on 16 vCPUs (Intel Xeon).", "pydefect, finite-size charge corrections, 20 runs: 2 to 4 s each on 4 vCPUs (AMD EPYC), summing to 54 s.", "Its runs, timed or not, include those on the perfect crystal, and any on an element, but not those behind its hull of competing phases."]}}